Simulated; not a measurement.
{"formula": "MgTi2Fe8Ga", "space_group": "R3m", "property": "orbital make-up of the electronic states", "method": {"name": "r²SCAN, with Löwdin's projections of the states", "program": "our DFT code", "known_error": "In our tests on 61 crystals, our DFT code and VASP agreed within 0.05 eV on a centre and 1 point on a share nine times in ten, but another choice of orbitals often changes a share by 10 to 60% of itself, and typically moves a centre by 0.1 eV, or by 0.3 for an early metal's d and 0.7 for a metal's p."}, "notes": ["Our DFT code projects the states on free atoms' orbitals, made orthogonal by Löwdin's method, and our own script averages over energy, so counts and shares are approximate.", "A shell's centre is the mean energy of the middle 80% of its filled states, over all its element's atoms, and its marks are the means around their 10% and 90% points. Its count includes its share of the bonds, so a formally empty shell has one too.", "Energies are from the Fermi level, and states are counted down to −12 eV, or −17 for Ti 3d, Ga 4s and Ga 4p. A shell may have gaps between its marks, so its centre is a mean and needn't be a level. Weight in a distant band can pull a mark far out, and the centre too.", "Densities of states are of both spins, and are converged to about 5%, except beside narrow peaks and in dips. Those at the Fermi level are averaged over about 0.1 eV, so beside a steep edge they take in its tail.", "The rest of the states lies in shells that aren't named, such as most elements' outer s, or in no orbital, as between the atoms. Most metals' empty p shells aren't projected on, so their neighbours' counts and shares take in part of that weight.", "The remaining notes are on the crystal's structure and ground state.", "r²SCAN puts the magnetic metals Cr, Fe and Co too low in energy beside many of their compounds, so one that has been made can seem unstable, most of all where that element is among its competing phases.", "r²SCAN can give a metal moments that are too large, or that the real one lacks, and can choose the wrong order."], "values": {"filled_shells": {"Ti 3d": {"electrons_per_atom": 3.0, "centre_eV": -1.66, "lower_mark_eV": -4.0, "upper_mark_eV": -0.3}, "Fe 3d": {"electrons_per_atom": 6.8, "centre_eV": -2.27, "lower_mark_eV": -4.1, "upper_mark_eV": -0.6}, "Ga 4s": {"electrons_per_atom": 1.3, "centre_eV": -7.17, "lower_mark_eV": -8.8, "upper_mark_eV": -2.5}, "Ga 4p": {"electrons_per_atom": 2.7, "centre_eV": -3.62, "lower_mark_eV": -5.9, "upper_mark_eV": -1.2}}, "states_at_the_fermi_level_per_eV_per_atom": 0.58, "mean_states_per_eV_per_atom_in_ranges_from_the_fermi_level": {"−1.5 to 0 eV": 1.25, "−0.3 to 0 eV": 1.22, "0 to 0.3 eV": 0.4, "0 to 1.5 eV": 0.61}, "shares_at_the_fermi_level_percent": {"Fe 3d": 69, "Ti 3d": 14, "Ga 4p": 3, "the rest": 15}, "states_at_the_fermi_level_per_eV_per_atom_of_its_element": {"Ti 3d": 0.48, "Fe 3d": 0.6, "Ga 4s": 0.019, "Ga 4p": 0.2}}, "structure": {"cell": {"a": 4.804, "c": 23.537}, "sites": [["Mg", "3a", 0, 0, 0], ["Ti", "3a", 0, 0, 0.1264], ["Ti", "3a", 0, 0, 0.6234], ["Fe", "3a", 0, 0, 0.3128], ["Fe", "3a", 0, 0, 0.8128], ["Fe", "9b", 0.1658, 0.8342, 0.3966], ["Fe", "9b", 0.1664, 0.8336, 0.895], ["Ga", "3a", 0, 0, 0.5]], "relaxed_in": "r²SCAN", "starting_structure": "a calculated one, made by putting other elements into a structure from the Materials Project or the Crystallography Open Database and relaxing it with the learned potential PET-OMat"}, "ground_state": {"method": "r²SCAN", "program": "our DFT code", "energy_above_hull_meV_per_atom": 82, "magnetic_order": "ferrimagnetic"}, "notes_on_the_results": {"notes": ["Within 1.5 eV of the Fermi level the density of states, per eV and atom and averaged over about 0.1 eV, is highest (1.97) at −1.25 eV. Within 1.5 eV of the Fermi level it is lowest (0.36) at +0.20 eV."]}, "run_times": {"this_property": ["Our DFT code, r²SCAN single point with density of states (12 atoms, 9×9×9 k-mesh, 16×16×16 k-mesh for the density of states, spin-polarised): 2.5 min on 16 vCPUs (AMD EPYC)."]}}